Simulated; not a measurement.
{"formula": "Ca5Ge3O11", "space_group": "P-1", "property": "effective masses", "method": {"name": "r²SCAN without spin–orbit coupling or phonons, as the bare bands' conductivity masses, averaged over each edge's carriers at 300 K", "program": "The DFT code and BoltzTraP2 26.3.1"}, "notes": ["A carrier's mass is the harmonic mean over directions.", "The distance to the next band is the least at one k-point, among the states within 0.1 eV of the edge.", "Values are capped at 50 mₑ. A heavier mass is only rough, and the interpolation's noise can make it far too light.", "The remaining notes are on the crystal's structure and ground state.", "The gap in r²SCAN is typically 20 to 30% too narrow, by our tests."], "caution": "Some of these results are doubtful; see the notes after them.", "values": {"electron_mass_mₑ": 0.49, "electron_masses_by_direction_mₑ": {"at 37° from the normal to the bc plane": 0.46, "at 12° from c": 0.5, "at 40° from b": 0.51}, "electron_density_of_states_mass_mₑ": 0.48, "effective_density_of_conduction_states_at_300_K_per_cm3": 8.3e+18, "conduction_bottom_at": "Γ", "distance_to_the_next_conduction_band_eV": 1.19, "hole_mass_mₑ": 5.2, "hole_masses_by_direction_mₑ": {"at 36° from the normal to the bc plane": 2.0, "at 36° from b": 13, "normal to the ab plane": "over 50"}, "hole_density_of_states_mass_mₑ": 7.7, "effective_density_of_valence_states_at_300_K_per_cm3": 5.4e+20, "valence_top_at": "Γ", "distance_to_the_next_valence_band_eV": 0.0}, "structure": {"cell": {"a": 6.959, "b": 6.983, "c": 11.016, "alpha": 85.4, "beta": 84.54, "gamma": 77.55}, "sites": [["Ca", "2i", 0.0044, 0.0318, 0.2433], ["Ca", "2i", 0.0753, 0.4511, 0.7543], ["Ca", "2i", 0.289, 0.7013, 0.0043], ["Ca", "2i", 0.3177, 0.6741, 0.4934], ["Ca", "2i", 0.4589, 0.0941, 0.7673], ["Ge", "2i", 0.194, 0.1829, 0.4636], ["Ge", "2i", 0.2063, 0.2138, 0.0158], ["Ge", "2i", 0.4536, 0.4268, 0.2674], ["O", "2i", 0.0103, 0.6868, 0.8948], ["O", "2i", 0.025, 0.7119, 0.6053], ["O", "2i", 0.1322, 0.1525, 0.8766], ["O", "2i", 0.165, 0.1577, 0.6211], ["O", "2i", 0.2473, 0.578, 0.2114], ["O", "2i", 0.2833, 0.9664, 0.3876], ["O", "2i", 0.2934, 0.994, 0.1027], ["O", "2i", 0.3657, 0.3415, 0.4237], ["O", "2i", 0.3737, 0.3617, 0.9629], ["O", "2i", 0.3996, 0.778, 0.7956], ["O", "2i", 0.4089, 0.427, 0.6695]], "relaxed_in": "r²SCAN", "starting_structure": "a measured one from the Crystallography Open Database"}, "ground_state": {"method": "r²SCAN", "program": "dft", "energy_above_hull_meV_per_atom": 10, "magnetic_order": "none"}, "notes_on_the_results": {"notes": ["Holes, whose edge lies at Γ: 2.01 mₑ at 36° from the normal to the bc plane, 12.9 at 36° from b and 270 normal to the ab plane, with a harmonic mean of 5.18. Their density-of-states mass, with all bands and valleys, is 7.71 mₑ. At the edge's own wavevector, the next band lies 0.15 eV lower. Among the states within 0.1 eV of the edge, that vertical distance falls to zero."], "on_the_method": {"known_error": "We have no test on bands as narrow as its holes', whose masses depend strongly on the functional, and whose real carriers often hop as small polarons, while in our tests the electrons' masses of 12 semiconductors were 8% off HSE06's."}}, "run_times": {"this_property": ["r²SCAN single point with band energies, 5 runs (38 atoms, 18 k-points): from 82 s (bands at 55 k-points) to 2.8 min (bands at 320 k-points) on 16 vCPUs, summing to 9.7 min.", "BoltzTraP2, band interpolation and Boltzmann transport (38 atoms, 8 bands, 586 irreducible k-points): 6 s on 4 vCPUs (AMD EPYC).", "Together these used 2.6 vCPU-hours."]}}